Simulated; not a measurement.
{"formula": "V5Mo", "space_group": "C2/m", "property": "plasma frequency and Fermi velocity", "method": {"name": "r²SCAN", "program": "The DFT code and BoltzTraP2 26.3.1", "known_error": "In our tests on 28 metals, its plasma frequencies missed the measured ones by 13% in the median and were mostly too high, most of all in the magnets Fe and FeSn, at 1.7 and 2.6 times the measured."}, "notes": ["BoltzTraP2 interpolated the bands from 1897 irreducible k-points. The sums over the Fermi surface are at 300 K, without spin–orbit coupling. The plasma frequency is Drude's, unscreened. All electrons are taken to have one mean free path λ, which isn't calculated. Correlations that make electrons heavier are left out.", "These are the figures of the magnetic order that is given, and can change much with that order."], "caution": "The crystal's structure or ground state is in some doubt; see the notes after the results.", "structure": {"cell": {"a": 9.078, "b": 4.224, "c": 5.341, "beta": 126.08}, "sites": [["V", "2a", 0, 0, 0], ["V", "4i", 0.3316, 0, 0.6764], ["V", "4i", 0.3352, 0, 0.1754], ["Mo", "2c", 0, 0, 0.5]], "relaxed_in": "r²SCAN", "starting_structure": "a calculated one from the Alexandria database"}, "values": {"plasma_frequency_eV": 4.24, "rms_fermi_velocity_1e5_m_per_s": 2.93, "resistivity_times_mean_free_path_1e-16_ohm_m2": 8.87, "lowest_plasma_frequency_eV": 3.76, "highest_plasma_frequency_eV": 4.78, "resistivity_times_mean_free_path_along_best_axis_1e-16_ohm_m2": 7.37, "resistivity_times_mean_free_path_along_worst_axis_1e-16_ohm_m2": 10.8}, "ground_state": {"method": "r²SCAN", "program": "dft", "energy_above_hull_meV_per_atom": 3, "magnetic_order": "antiferromagnetic"}, "notes_on_the_results": {"notes": ["The plasma frequency is 4.78 eV at 6° from c, 4.10 at 6° from the normal to the bc plane and 3.76 along b, with a root mean square of 4.24.", "The resistivity times λ is 7.37 × 10⁻¹⁶ Ω m² at 9° from c, 9.11 at 9° from the normal to the bc plane and 10.8 along b, with a harmonic mean of 8.87.", "The remaining notes are on the crystal's structure and ground state.", "DFT often gives a metal weak moments that the real one lacks, so this one's may not be real."]}, "run_times": {"this_property": ["r²SCAN single point with band energies, 6 runs (6 atoms, 1,152 k-points, spin-polarised): from 21 s (bands at 320 k-points) to 35 s (bands at 641 k-points) on 16 vCPUs (AMD EPYC), summing to 2.9 min.", "BoltzTraP2, band interpolation and Boltzmann transport, 3 runs (6 atoms, 12 bands): from 8 s (262 irreducible k-points) to 18 s (1,897 irreducible k-points) on 4 vCPUs (AMD EPYC), summing to 35 s.", "Together these used 49 vCPU-minutes."]}}